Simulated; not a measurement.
{"material": "amorphous SiO₂/largely crystalline HfO₂ with an oxide layer of 50% Lu and 50% Pa", "family": "dipole layers between amorphous silica and largely crystalline hafnia", "design": {"dopant": "Lu", "codopant": "Pa", "share": 50}, "added_cations_1e14_per_cm2": {"Lu": 3.63, "Pa": 3.63}, "method": "Learned potentials made this structure. NEP89 quenched the two films, and PET-MAD relaxed them, and then, with every mass set to 25 u, melted the middle of the stack at 5000 K, held it at 3200 K for 4.5 ps, cooled it to 1400 K in 9 ps and then to 100 K, and relaxed it. r²SCAN at 500 eV (PAW, Γ point, dipole correction) then relaxed it for up to 12 steps, towards 0.12 eV/Å. Atoms tagged 0 stayed where the potentials put them, and those tagged 2 moved as one body. The undoped stacks' and crystalline oxides' values were calculated beforehand in the DFT code, with the same PAW files. A threshold shift is the vacuum step of a blank, which is the same stack with a layer of HfO₂, less this stack's.", "check_against_measurements": "This method missed its check: for six elements, differences between mean shifts were 0.32 V off, where 0.25 was allowed and predicting no change gives 0.44. That supports a large change's direction, and not its size. The other quantities are unchecked. No measured shift was compared for Lu. No measured shift was compared for Pa.", "limits": "There is no silicon channel, gate metal or fixed charge, and the layer was put at the interface by hand. The potentials have no explicit long-range electrostatics. PET-MAD's energies favour large dipoles more than r²SCAN's do, so it probably exaggerates differences between layers. The slab's free faces can set its gap. The melt's height is fixed by an assumed volume for each oxide, which the added thickness mostly repeats.", "note": "This is one small glass. Its step scatters from glass to glass by 0.6 to 1.2 V, depending on the layer, so only the mean of many is a prediction. A state's shares are as the DFT code divides it among the atoms, and another division would give other shares.", "zero_of_the_shifts": "The blank only adds HfO₂ to HfO₂, which should shift nothing, yet its vacuum step lies 0.26 ± 0.05 V from that of the stack with no layer, for an unknown cause. So the zero of these shifts is unsure by about that much, and those from the blank were mostly more negative than the measured ones.", "threshold_shift_of_all_cells_V": {"mean": 0.011, "standard_error": 0.061, "cells": 128, "mean_from_the_stack_with_no_layer": 0.276}, "r2SCAN": {"vacuum_step_hafnia_less_silica_eV": -1.342, "slab_gap_eV": 3.158, "highest_filled_state_shares": {"O": 0.94, "Si": 0.01, "Hf": 0.02, "Pa": 0.01, "Lu": 0.02}, "lowest_empty_state_shares": {"O": 0.11, "Si": 0.0, "Hf": 0.0, "Pa": 0.89, "Lu": 0.0}, "threshold_shift_V": -0.48, "largest_force_left_eV_per_angstrom": 0.972, "dopants": {"Lu": {"effective_coordination_number": 4.91, "oxygen_bond_angstrom": 2.197, "share_of_its_oxygens_on_Si": 0.42, "share_of_its_oxygens_on_Hf": 0.42}, "Pa": {"effective_coordination_number": 4.73, "oxygen_bond_angstrom": 2.158, "share_of_its_oxygens_on_Si": 0.53, "share_of_its_oxygens_on_Hf": 0.26}}, "Si_O_Si_bridges": 40, "oxygens_on_one_Si": 16, "O_O_bonds": 0}, "structure_from_the_learned_potentials": {"cell_angstrom": [10.5, 10.5, 29.0], "elements": "O O Si O O O O O O Si Si Si Si O O Si O Si O O O Si Si O O Si O O Si O O O O Si O Si Si O O Si O O O O O O O O Si O O O Si O O O O Si Si Si Si O Si Si O O O O O Si O O Hf O O Hf O Hf Hf O O O Hf Hf O O Hf O Hf O Hf O O O Hf O Hf O O O O O Hf O O O O O O O O O O O O O O O O Hf O O Hf Hf O O O Hf O O Hf Hf O O O Hf O O Hf Hf O Hf Hf Hf Pa O Lu O O Lu Pa O O O Pa O O Pa Lu O O Lu O O O O O O", "tags": "110010010100100011101110111010101001111001101001011001010110000100111010212121212121211122222212111112212222111211112111111211222211222212212122111111111111111111111111", "positions_angstrom": [[1.782, 5.241, 11.58], [4.333, 8.661, 9.728], [0.344, 5.976, 6.054], [9.718, 9.804, 5.242], [4.403, 8.976, 13.901], [4.152, 6.838, 7.741], [7.251, 0.693, 5.127], [0.528, 9.587, 14.343], [0.529, 8.757, 7.361], [9.523, 8.266, 11.065], [0.458, 9.596, 8.733], [3.5, 6.407, 6.314], [5.886, 4.896, 12.529], [6.832, 5.11, 6.604], [0.654, 3.058, 7.785], [5.507, 4.121, 6.472], [6.96, 10.431, 9.591], [3.023, 8.966, 10.655], [7.913, 5.57, 8.981], [6.113, 8.684, 7.746], [2.971, 2.031, 8.632], [4.31, 2.847, 9.153], [8.183, 5.595, 10.577], [4.323, 5.068, 5.857], [2.824, 7.646, 11.553], [9.902, 10.275, 13.444], [5.272, 1.878, 10.053], [5.189, 3.599, 7.98], [1.332, 2.032, 8.818], [5.562, 2.706, 5.6], [9.786, 7.761, 16.368], [8.28, 10.356, 7.33], [9.289, 9.333, 12.252], [6.818, 10.139, 8.013], [4.544, 0.043, 5.21], [3.179, 4.359, 11.616], [6.407, 0.927, 10.737], [8.57, 0.111, 14.393], [9.727, 9.068, 9.65], [5.759, 1.071, 5.764], [3.595, 9.379, 7.361], [6.58, 6.076, 16.517], [5.771, 3.355, 13.02], [9.48, 6.137, 6.983], [2.72, 3.116, 12.543], [8.721, 3.647, 7.334], [3.735, 7.748, 5.352], [1.775, 9.309, 9.694], [0.486, 8.895, 5.727], [0.925, 2.456, 10.334], [8.328, 7.181, 10.946], [1.92, 6.02, 6.531], [4.563, 8.34, 8.165], [0.3, 7.369, 11.435], [1.916, 9.595, 5.282], [3.699, 3.982, 10.142], [0.292, 7.362, 5.157], [4.506, 10.227, 12.87], [1.6, 6.79, 12.173], [8.717, 0.44, 5.858], [3.476, 9.358, 5.732], [0.119, 4.393, 5.575], [10.071, 3.192, 6.569], [0.575, 3.331, 16.256], [9.642, 1.796, 5.857], [0.574, 0.648, 8.357], [3.348, 10.168, 11.718], [9.429, 4.65, 11.038], [7.587, 1.754, 11.501], [8.234, 5.179, 7.471], [6.809, 5.033, 11.228], [5.866, 0.78, 7.36], [6.534, 5.911, 22.347], [4.884, 8.215, 18.121], [4.786, 7.024, 22.056], [6.486, 6.866, 18.517], [6.533, 4.538, 23.819], [4.745, 4.236, 19.715], [1.287, 3.247, 23.447], [2.986, 5.676, 20.193], [3.036, 4.538, 23.818], [6.52, 3.124, 19.984], [8.286, 8.498, 23.443], [4.805, 9.456, 19.803], [1.288, 9.753, 21.86], [10.019, 2.083, 16.417], [8.296, 4.257, 19.781], [8.096, 2.975, 18.066], [3.034, 5.911, 22.344], [3.035, 9.788, 23.819], [10.036, 0.664, 22.343], [10.035, 4.541, 23.82], [3.036, 2.097, 23.873], [6.536, 7.347, 23.872], [1.276, 9.579, 19.694], [1.287, 4.502, 21.863], [10.057, 7.031, 18.249], [10.057, 5.633, 20.204], [1.249, 0.554, 18.286], [6.582, 0.416, 20.098], [10.197, 4.694, 16.273], [8.284, 4.502, 21.864], [8.286, 3.247, 23.446], [10.03, 8.37, 19.779], [10.036, 2.099, 23.871], [3.035, 7.347, 23.869], [4.786, 1.776, 22.056], [10.036, 7.35, 23.871], [7.06, 2.961, 15.346], [8.036, 8.213, 18.131], [6.516, 8.346, 20.091], [8.284, 9.752, 21.859], [8.366, 5.65, 18.289], [10.003, 0.372, 20.203], [3.264, 7.523, 16.227], [3.02, 0.428, 20.167], [8.285, 7.027, 22.055], [2.944, 3.152, 19.83], [4.823, 2.826, 18.141], [6.49, 1.676, 18.435], [1.505, 3.181, 14.967], [8.442, 0.287, 18.131], [10.005, 1.642, 18.377], [6.535, 0.662, 22.346], [5.872, 0.005, 11.996], [1.373, 8.328, 17.99], [10.035, 9.79, 23.812], [1.287, 8.497, 23.443], [4.785, 9.749, 21.862], [1.287, 1.779, 22.056], [8.267, 9.489, 19.766], [1.276, 4.421, 19.676], [4.786, 4.5, 21.861], [6.536, 2.097, 23.872], [6.536, 9.788, 23.818], [4.786, 8.495, 23.445], [10.083, 3.133, 19.749], [8.285, 1.778, 22.055], [3.035, 0.662, 22.347], [3.038, 1.671, 18.403], [1.285, 7.027, 22.054], [3.036, 7.029, 18.426], [10.035, 5.913, 22.347], [4.786, 3.246, 23.445], [7.387, 2.005, 13.66], [1.405, 3.136, 17.754], [8.19, 9.447, 16.289], [6.544, 5.631, 20.166], [4.61, 0.946, 13.984], [1.182, 7.955, 15.425], [4.719, 10.034, 16.043], [3.367, 1.154, 16.309], [6.463, 0.622, 16.467], [9.055, 3.436, 13.493], [0.126, 3.214, 12.156], [10.368, 1.187, 12.755], [4.322, 5.322, 12.274], [4.993, 6.582, 15.144], [3.515, 2.816, 14.556], [6.416, 5.897, 13.686], [4.704, 0.306, 18.298], [8.129, 4.476, 16.394], [4.186, 4.77, 15.182], [3.032, 8.385, 19.938], [4.674, 5.684, 18.301], [6.272, 8.623, 15.705], [1.547, 6.749, 13.758], [1.304, 5.847, 18.223]]}, "structure_after_r2SCAN": {"cell_angstrom": [10.5, 10.5, 29.0], "elements": "O O Si O O O O O O Si Si Si Si O O Si O Si O O O Si Si O O Si O O Si O O O O Si O Si Si O O Si O O O O O O O O Si O O O Si O O O O Si Si Si Si O Si Si O O O O O Si O O Hf O O Hf O Hf Hf O O O Hf Hf O O Hf O Hf O Hf O O O Hf O Hf O O O O O Hf O O O O O O O O O O O O O O O O Hf O O Hf Hf O O O Hf O O Hf Hf O O O Hf O O Hf Hf O Hf Hf Hf Pa O Lu O O Lu Pa O O O Pa O O Pa Lu O O Lu O O O O O O", "tags": "110010010100100011101110111010101001111001101001011001010110000100111010212121212121211122222212111112212222111211112111111211222211222212212122111111111111111111111111", "positions_angstrom": [[1.721, 5.447, 11.349], [4.363, 8.706, 9.716], [0.344, 5.976, 6.054], [9.718, 9.804, 5.242], [3.973, 9.165, 13.724], [4.152, 6.838, 7.741], [7.251, 0.693, 5.127], [0.163, 9.446, 14.284], [0.529, 8.757, 7.361], [9.411, 8.371, 11.066], [0.458, 9.596, 8.733], [3.5, 6.407, 6.314], [5.762, 5.058, 12.498], [6.832, 5.11, 6.604], [0.654, 3.058, 7.785], [5.507, 4.121, 6.472], [6.937, 10.51, 9.596], [3.01, 9.03, 10.544], [7.868, 5.578, 8.97], [6.113, 8.684, 7.746], [2.948, 2.052, 8.664], [4.296, 2.88, 9.146], [8.145, 5.626, 10.556], [4.323, 5.068, 5.857], [2.849, 7.761, 11.508], [9.684, 10.342, 13.377], [5.22, 1.932, 10.085], [5.189, 3.599, 7.98], [1.312, 2.032, 8.817], [5.562, 2.706, 5.6], [8.969, 7.759, 15.956], [8.28, 10.356, 7.33], [9.0, 9.439, 12.192], [6.818, 10.139, 8.013], [4.544, 0.043, 5.21], [3.084, 4.541, 11.429], [6.317, 0.938, 10.787], [8.38, 0.332, 14.298], [9.706, 9.134, 9.657], [5.759, 1.071, 5.764], [3.595, 9.379, 7.361], [5.788, 6.679, 16.149], [5.553, 3.548, 13.044], [9.48, 6.137, 6.983], [2.57, 3.308, 12.325], [8.721, 3.647, 7.334], [3.735, 7.748, 5.352], [1.766, 9.174, 9.579], [0.486, 8.895, 5.727], [0.816, 2.427, 10.309], [8.306, 7.206, 10.921], [1.92, 6.02, 6.531], [4.563, 8.34, 8.165], [0.232, 7.588, 11.577], [1.916, 9.595, 5.282], [3.698, 4.111, 10.028], [0.292, 7.362, 5.157], [4.206, 10.397, 12.679], [1.594, 6.92, 12.064], [8.717, 0.44, 5.858], [3.476, 9.358, 5.732], [0.119, 4.393, 5.575], [10.071, 3.192, 6.569], [0.081, 3.737, 15.773], [9.642, 1.796, 5.857], [0.574, 0.648, 8.357], [3.115, 10.348, 11.476], [9.413, 4.713, 10.983], [7.367, 1.754, 11.724], [8.234, 5.179, 7.471], [6.779, 5.093, 11.257], [5.866, 0.78, 7.36], [5.898, 6.397, 21.958], [4.198, 8.695, 17.774], [4.149, 7.511, 21.667], [5.819, 7.329, 18.154], [5.897, 5.024, 23.43], [4.132, 4.674, 19.356], [0.651, 3.734, 23.058], [2.303, 6.162, 19.824], [2.4, 5.025, 23.429], [5.876, 3.596, 19.613], [7.649, 8.984, 23.054], [4.162, 9.948, 19.422], [0.652, 10.239, 21.471], [9.487, 2.545, 16.003], [7.688, 4.679, 19.37], [7.597, 3.226, 17.906], [2.398, 6.397, 21.956], [2.398, 10.274, 23.43], [9.399, 1.151, 21.954], [9.399, 5.027, 23.431], [2.399, 2.584, 23.485], [5.899, 7.834, 23.483], [0.626, 10.04, 19.314], [0.65, 4.988, 21.474], [9.386, 7.423, 18.098], [9.398, 6.122, 19.778], [0.653, 1.0, 17.919], [5.988, 0.905, 19.727], [9.873, 5.197, 15.61], [7.647, 4.989, 21.475], [7.649, 3.733, 23.058], [9.413, 8.851, 19.544], [9.399, 2.586, 23.482], [2.398, 7.833, 23.48], [4.149, 2.262, 21.668], [9.399, 7.837, 23.482], [7.018, 3.737, 15.288], [7.53, 8.561, 17.882], [5.864, 8.833, 19.683], [7.647, 10.238, 21.47], [7.714, 6.005, 17.837], [9.348, 0.871, 19.807], [2.667, 7.687, 15.994], [2.446, 0.914, 19.763], [7.648, 7.513, 21.666], [2.326, 3.614, 19.437], [4.218, 3.285, 17.76], [5.898, 2.168, 18.078], [1.056, 3.47, 14.486], [7.863, 0.623, 17.694], [9.357, 2.091, 17.986], [5.899, 1.148, 21.957], [5.62, -0.051, 11.906], [0.605, 8.692, 17.636], [9.398, 10.277, 23.424], [0.65, 8.984, 23.054], [4.149, 10.235, 21.473], [0.65, 2.265, 21.667], [7.645, 9.966, 19.413], [0.688, 4.847, 19.275], [4.15, 4.986, 21.472], [5.9, 2.584, 23.484], [5.9, 10.275, 23.429], [4.15, 8.981, 23.056], [9.559, 3.608, 19.363], [7.649, 2.265, 21.666], [2.399, 1.148, 21.958], [2.428, 2.119, 17.999], [0.649, 7.514, 21.665], [2.404, 7.463, 18.111], [9.398, 6.399, 21.958], [4.15, 3.733, 23.056], [7.189, 2.329, 13.881], [0.896, 3.584, 17.268], [7.686, 9.676, 15.992], [5.951, 6.096, 19.786], [4.16, 1.155, 13.719], [0.574, 7.68, 15.298], [4.21, 10.434, 15.755], [2.79, 1.551, 15.966], [5.945, 1.203, 15.889], [8.887, 3.498, 13.295], [0.042, 3.222, 12.118], [10.352, 1.183, 12.734], [4.205, 5.509, 12.154], [4.242, 6.886, 14.707], [3.177, 3.057, 14.368], [6.19, 6.153, 13.628], [4.192, 0.763, 17.883], [7.715, 5.655, 15.612], [3.765, 5.008, 15.001], [2.367, 8.886, 19.556], [4.044, 6.151, 18.026], [5.73, 9.106, 15.54], [1.701, 6.812, 13.649], [0.664, 6.258, 17.794]]}, "run_times": ["melt and quench of 2 cells with the learned potential PET-MAD, 64 runs (168 atoms): 2,762 to 5,632 s each on 4 vCPUs (AMD EPYC, Intel Xeon).", "r²SCAN relaxation, 128 runs (168 atoms): 359 to 2,607 s each on 16 vCPUs (AMD EPYC, Intel Xeon).", "HSE06 single point, 4 runs (168 atoms): 468 to 1,078 s each on 16 vCPUs (AMD EPYC, Intel Xeon)."]}